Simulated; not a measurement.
{"formula": "Tl2Hg3S4", "space_group": "C2/c", "property": "the band gap in LAK, TASK, mTASK or HLE17, semilocal stand-ins for a hybrid", "method": {"name": "a meta-GGA made for gaps, starting from the crystal as relaxed in r²SCAN+rVV10", "program": "VASP 6.6.1", "settings": {"functional": "LAK"}, "run_in": "LAK", "in_general": "Each meta-GGA is self-consistent on the ground state's structure and magnetic order, without spin–orbit coupling. Against measured gaps, our mean signed errors for s–p semiconductors and for insulators over 4.5 eV were: TASK +0.1 and −0.5 eV, mTASK +0.4 and +0.5, LAK −0.2 and −2.4, HLE17 −0.3 and −1.7, and r²SCAN −0.6 and −2.5. All were low for oxides with empty d shells, and TASK averaged −0.7 in oxides and fluorides. VASP gives the levels, and our own scripts find the band edges. Any check in GPAW calls Libxc through a wrapper of our own for LAK and HLE17, and makes some of its PAW files afresh."}, "values": {"band_gap_in_LAK_in_eV": 2.06, "excess_of_the_least_direct_gap_over_the_band_gap_in_LAK_in_eV": 0.23}, "structure": {"cell": {"a": 11.538, "b": 6.734, "c": 12.999, "beta": 114.91}, "sites": [["Tl", "8f", 0.1744, 0.0786, 0.0499], ["Hg", "4e", 0, 0.125, 0.25], ["Hg", "8f", 0.059, 0.3869, 0.6527], ["S", "8f", 0.0888, 0.3516, 0.4265], ["S", "8f", 0.1804, 0.1117, 0.7556]], "relaxed_in": "r²SCAN+rVV10", "starting_structure": "a measured one from the Crystallography Open Database"}, "notes_on_the_results": {"notes": ["Band gap in LAK, by VASP, on the structure that r²SCAN+rVV10 gave: 2.06 eV, indirect, from a point near k = (0.73, 0.4, −0.24) to Γ. The least direct gap is 2.29 eV, at the zone-boundary point k = (0.5, 0.5, 0). Here k is in the reciprocal axes of the conventional cell.", "Band gap in r²SCAN+rVV10 itself, by our DFT code in the ground state: 1.77 eV, indirect, from a point near k = (0.73, 0.4, −0.24) to Γ."]}, "run_times": {"this_calculation": ["VASP, LAK ground state and band-edge search (18 atoms, 24 k-points): 18 min on 16 vCPUs (Intel Xeon)."]}}